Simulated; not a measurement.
{"material": "amorphous B₅₂Si₄₈ oxide", "family": "silicate glasses and oxynitrides", "design": {"base": "B", "second": "Si", "second_percent": 48, "third": null, "third_percent": 0, "fourth": null, "fourth_percent": 0, "nitrogen": 0}, "nominal_atomic_percent": {"B": 18.98, "O": 63.5, "Si": 17.52}, "method": "One cell of this glass, which learned potentials quenched from the melt and DFT then relaxed. One cell's values scatter about the glass's. Springs kept the hot anions from pairing. So fast a quench leaves more disorder than a real glass has, and the composition may really crystallise or unmix. VASP then calculated the cells in r²SCAN+rVV10 at one k-point, without spin. A learned potential proposes how the ions follow a strain or a field, and directions in which it slides are pinned. That can leave one cell's modulus a fifth too high. The moduli are Voigt's averages, an upper bound. Neighbours are counted within 1.32 times the cation's usual distance to its three nearest anions, and their means are over the cations. The mean bond length averages each kind of bond's median. The formation energy is from the elements' crystals and molecules, with no correction. The electrons' responses are plain r²SCAN's. The spectrum is of independent electrons on a finer mesh, with the empty bands raised by HSE06's shift. Tauc's line is fitted where α is 30,000 to 200,000 per cm, and no gap is given where it ends well below the cells' lowest transitions. The index is at 633 nm, from ε∞ in a finite field, with that spectrum's dispersion.", "check_against_measurements": {"summary": "Against measurements on dense films and bulk glasses of oxides and oxynitrides, this method's mean error, and its root-mean-square error in a change, were: density 1% low and 5% (45 cases); Young's modulus 18% low and 21% (29 cases); index 1% high and 3% (34 cases); dielectric constant κ 3% low and 37% (76 cases); Tauc gap 13% low and 23% (31 cases, and 1 with no value). Over amorphous materials of all sorts, they were 1% high and 2% for 50 bond lengths, and 1% high and 13% for 53 coordination numbers. No formation energy or thermal conductivity was compared.", "properties": {"density": {"bar": "met", "least_change_taken_as_resolved": "12%"}, "Young's modulus": {"bar": "missed, with an error in a change of 21% (23% among films), against a bar of 11% and 64% for predicting no change", "least_change_taken_as_resolved": "26%"}, "refractive index": {"bar": "missed, with an error in a change of 4.1% among films, against a bar of 3.5% and 19% for predicting no change", "least_change_taken_as_resolved": "7%"}, "dielectric constant κ": {"bar": "missed, with an error in a change of 37% (45% among films), against a bar of 15% and 90% for predicting no change", "least_change_taken_as_resolved": "57%"}, "Tauc gap": {"bar": "missed, with an error in a change of 23%, against a bar of 9% and 39% for predicting no change", "least_change_taken_as_resolved": "26%"}, "mean bond length": {"bar": "missed, with an error in a change of 2.7% among films, against a bar of 2% and 22% for predicting no change", "least_change_taken_as_resolved": "4%"}, "mean coordination number": {"bar": "missed, with an error in a change of 13% (15% among films), against a bar of 10% and 69% for predicting no change", "least_change_taken_as_resolved": "17%"}}}, "atoms_in_the_cell": {"B": 18, "O": 61, "Si": 17}, "density_g_per_cm3": 2.186, "youngs_modulus_gpa": 51.675, "mean_coordination": 3.486, "mean_bond_length_angstrom": 1.508, "formation_energy_ev_per_atom": -2.76, "static_dielectric_constant": 3.794, "refractive_index": 1.493, "tauc_gap_ev": 7.94, "bulk_modulus_gpa": 26.861, "shear_modulus_gpa": 21.908, "electronic_dielectric_constant": 2.207, "hse06_gap_between_levels_at_gamma_ev": 7.466, "failures": [], "structure_from_the_learned_potential": {"cubic_cell_side_angstrom": 10.779, "positions_angstrom": {"B": [[8.165, 9.059, 7.717], [0.827, 3.738, 9.551], [2.815, 1.848, 2.399], [8.921, 9.053, 5.43], [3.09, 2.16, 6.727], [9.008, 3.28, 4.009], [10.484, 0.787, 7.807], [0.347, 4.203, 5.023], [0.046, 10.126, 3.893], [2.381, 2.745, 0.354], [10.658, 7.07, 8.323], [6.707, 10.232, 9.321], [2.296, 7.086, 7.232], [0.847, 6.22, 1.044], [1.197, 0.734, 5.717], [0.406, 10.477, 9.995], [4.163, 7.603, 5.892], [4.228, 8.78, 2.343]], "O": [[6.175, 1.104, 2.483], [7.456, 2.828, 9.177], [7.849, 2.292, 0.951], [9.005, 9.529, 6.728], [5.823, 7.978, 0.262], [10.322, 3.306, 4.354], [9.282, 8.485, 0.966], [6.938, 5.829, 5.96], [8.486, 2.114, 3.516], [4.448, 2.16, 6.814], [7.572, 7.847, 7.583], [5.511, 9.634, 8.975], [4.923, 9.609, 3.184], [10.142, 7.85, 9.339], [4.361, 7.428, 2.452], [7.032, 1.657, 6.837], [0.499, 0.116, 8.695], [2.455, 1.214, 5.981], [5.99, 5.616, 3.583], [2.427, 3.157, 7.395], [1.211, 5.163, 1.809], [2.06, 2.868, 2.92], [1.065, 7.414, 7.742], [6.708, 0.474, 10.201], [1.221, 2.753, 10.411], [7.902, 9.84, 8.797], [8.253, 4.411, 4.147], [10.37, 6.13, 0.513], [8.44, 10.716, 2.053], [5.572, 6.858, 8.98], [7.915, 8.182, 5.074], [5.655, 5.21, 0.244], [1.654, 4.791, 9.248], [1.351, 4.856, 4.395], [3.095, 8.043, 6.658], [0.124, 10.055, 2.519], [3.906, 6.717, 4.898], [2.699, 1.613, 1.056], [10.138, 0.007, 0.04], [2.856, 5.834, 7.268], [9.851, 6.037, 7.929], [5.43, 8.045, 6.121], [8.639, 3.723, 7.081], [7.969, 6.527, 10.434], [1.03, 0.038, 4.546], [3.392, 8.193, 9.812], [9.815, 9.431, 4.493], [10.429, 3.645, 8.892], [1.418, 9.718, 10.499], [0.249, 4.43, 6.351], [0.133, 0.984, 6.524], [3.345, 9.289, 1.433], [1.663, 7.298, 0.832], [5.562, 0.73, 4.926], [5.406, 2.639, 10.707], [6.012, 3.424, 5.14], [4.282, 4.315, 8.915], [3.637, 1.146, 3.197], [9.282, 1.305, 8.155], [3.228, 3.834, 0.425], [3.575, 4.989, 2.999]], "Si": [[2.859, 4.523, 8.182], [6.79, 4.784, 4.721], [9.394, 7.273, 10.688], [4.986, 8.259, 9.624], [2.419, 8.616, 0.275], [9.714, 9.99, 1.397], [6.932, 7.429, 6.153], [5.762, 2.001, 5.898], [4.49, 6.21, 3.481], [5.053, 0.428, 3.421], [2.058, 4.477, 2.99], [6.359, 6.542, 10.413], [9.984, 4.479, 7.56], [6.879, 2.051, 10.458], [4.664, 4.037, 10.469], [8.127, 2.351, 7.796], [7.752, 1.372, 2.28]]}}, "structure_relaxed_by_dft": {"cubic_cell_side_angstrom": 10.777, "positions_angstrom": {"B": [[8.181, 9.053, 7.733], [0.816, 3.747, 9.553], [2.817, 1.828, 2.395], [8.938, 9.039, 5.438], [3.094, 2.176, 6.729], [9.006, 3.277, 4.009], [10.482, 0.779, 7.794], [0.353, 4.187, 5.021], [0.058, 10.113, 3.89], [2.371, 2.73, 0.35], [10.643, 7.083, 8.3], [6.711, 10.241, 9.319], [2.291, 7.11, 7.231], [0.854, 6.211, 1.038], [1.207, 0.733, 5.707], [0.399, 10.466, 9.987], [4.164, 7.618, 5.886], [4.235, 8.765, 2.339]], "O": [[6.171, 1.089, 2.486], [7.453, 2.831, 9.179], [7.846, 2.296, 0.961], [9.033, 9.507, 6.743], [5.829, 8.006, 0.251], [10.324, 3.302, 4.341], [9.281, 8.48, 0.967], [6.922, 5.823, 5.976], [8.461, 2.115, 3.528], [4.455, 2.175, 6.82], [7.574, 7.844, 7.602], [5.514, 9.647, 8.958], [4.924, 9.591, 3.19], [10.116, 7.845, 9.328], [4.385, 7.412, 2.431], [7.028, 1.646, 6.847], [0.491, 0.095, 8.683], [2.457, 1.235, 5.975], [5.995, 5.604, 3.587], [2.434, 3.178, 7.395], [1.214, 5.158, 1.813], [2.078, 2.863, 2.916], [1.058, 7.431, 7.735], [6.7, 0.482, 10.205], [1.207, 2.753, 10.407], [7.912, 9.846, 8.807], [8.263, 4.416, 4.164], [10.371, 6.126, 0.504], [8.438, 10.716, 2.052], [5.565, 6.863, 8.976], [7.924, 8.169, 5.093], [5.63, 5.235, 0.264], [1.651, 4.8, 9.254], [1.361, 4.845, 4.396], [3.09, 8.062, 6.644], [0.124, 10.045, 2.512], [3.913, 6.737, 4.884], [2.686, 1.595, 1.05], [10.131, 0.005, 0.036], [2.857, 5.857, 7.281], [9.838, 6.054, 7.881], [5.436, 8.051, 6.129], [8.623, 3.729, 7.078], [7.958, 6.525, 10.438], [1.045, 0.031, 4.537], [3.394, 8.201, 9.8], [9.821, 9.425, 4.493], [10.413, 3.674, 8.893], [1.404, 9.704, 10.504], [0.25, 4.4, 6.352], [0.139, 0.972, 6.514], [3.344, 9.273, 1.432], [1.674, 7.283, 0.817], [5.555, 0.723, 4.933], [5.409, 2.655, 10.718], [6.021, 3.411, 5.137], [4.279, 4.329, 8.929], [3.635, 1.123, 3.193], [9.287, 1.315, 8.141], [3.22, 3.822, 0.434], [3.582, 4.982, 3.001]], "Si": [[2.858, 4.542, 8.187], [6.795, 4.78, 4.731], [9.386, 7.267, 10.687], [4.986, 8.275, 9.609], [2.418, 8.61, 0.268], [9.709, 9.988, 1.394], [6.931, 7.425, 6.172], [5.764, 1.994, 5.904], [4.498, 6.206, 3.475], [5.052, 0.412, 3.427], [2.065, 4.469, 2.988], [6.347, 6.554, 10.416], [9.971, 4.488, 7.548], [6.879, 2.057, 10.463], [4.656, 4.048, 10.485], [8.123, 2.354, 7.796], [7.746, 1.369, 2.287]]}}, "run_times": ["melt and quench on the learned potential PET-MAD-S 1.6, 6 runs (96 to 104 atoms): 3,014 to 6,203 s each on 4 vCPUs (AMD EPYC, Intel Xeon).", "r²SCAN+rVV10 relaxation in VASP, 6 runs (96 to 104 atoms): 310 to 1,153 s each on 16 vCPUs (AMD EPYC, Intel Xeon).", "r²SCAN response to a field in VASP, 4 runs (96 to 104 atoms): 764 to 1,649 s each on 16 vCPUs (AMD EPYC, Intel Xeon).", "r²SCAN+rVV10 force constants in VASP, 4 runs (96 to 104 atoms): 373 to 848 s each on 16 vCPUs (AMD EPYC, Intel Xeon).", "r²SCAN+rVV10 elastic constants in VASP, 6 runs (96 to 104 atoms): 636 to 1,137 s each on 16 vCPUs (AMD EPYC, Intel Xeon).", "HSE06 levels in VASP, 4 runs (96 to 104 atoms): 110 to 167 s each on 16 vCPUs (AMD EPYC, Intel Xeon).", "r²SCAN optical spectrum in VASP, 4 runs (96 to 104 atoms): 297 to 465 s each on 16 vCPUs (AMD EPYC, Intel Xeon).", "r²SCAN response to a field in VASP (again, by damped steps, as the Born charges had missed their sum rule), 3 runs (96 to 104 atoms): 1,152 to 2,399 s each on 16 vCPUs (Intel Xeon)."]}